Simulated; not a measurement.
{"series": "dissociative adsorption, as the reaction changes (crystal: Ge; face: (001)-2×1; cover of the other sites: none; at the two atoms of one dimer (bare Ge and bare P))", "what_changes": "the reaction", "about": "These values are gathered from the members' own records, and the series may have further members that aren't given here. A pair of members is compared in the methods that have both. The methods disagree on it if two put it in opposite orders, each by more than any stated margin, and it's otherwise too close to tell if one is within that margin. Signs are counted likewise. A percentage is null where the mean size is within the margin. Agreement between methods doesn't show that they're right.", "quantities": [{"quantity": "the barrier from the lowest earlier minimum on the surface to the saddle, in eV", "methods_and_checks": ["Plane-wave PAW DFT on slabs in the DFT code, with no zero-point terms. A learned potential proposed the structures, r²SCAN+rVV10 converged them, and any other method is a single point on those. This sort of step missed our check against measurements. Against 3 measured activation energies of hydrides' and HCl's sticking on Si(001) and Ge(001), with zero-point terms added and the lowest of our mechanisms for each, r²SCAN+rVV10 was off by 0.33 eV on average (98% of their mean size), and too low in each. On the same structures the error was 0.26 eV (77%) in HSE06-D3(BJ), 0.21 eV (62%) in rev-vdW-DF2, 0.19 eV (57%) in RPBE. An apparent activation energy of sticking is only a rough measure of the saddle's energy from the gas. RPBE has no dispersion term, so can put a state that dispersion binds, as it does a large adsorbed molecule, far too high. The methods' agreement is therefore also counted without it."], "members": [{"member": "AsH₃(g) → AsH₂* + H*", "note": "Its own record lists a doubt. The program warned of one of its states in HSE06-D3(BJ).", "r²SCAN+rVV10": 0.87, "HSE06-D3(BJ)": 0.97, "rev-vdW-DF2": 0.79, "RPBE": 0.83}, {"member": "BH₃(g) → BH₂* + H*", "note": "Its own record says why its value may be off, so it's left out here."}, {"member": "GeH₄(g) → GeH₃* + H*", "r²SCAN+rVV10": 0.51, "HSE06-D3(BJ)": 0.5, "rev-vdW-DF2": 0.53, "RPBE": 0.58}, {"member": "PH₃(g) → PH₂* + H*", "note": "Its own record lists a doubt. The program warned of one of its states in HSE06-D3(BJ).", "r²SCAN+rVV10": 1.02, "HSE06-D3(BJ)": 1.12, "rev-vdW-DF2": 0.93, "RPBE": 0.98}, {"member": "SiH₂Cl₂(g) → SiHCl₂* + H*", "r²SCAN+rVV10": 0.43, "HSE06-D3(BJ)": 0.43, "rev-vdW-DF2": 0.44, "RPBE": 0.41}, {"member": "SiH₃CH₃(g) → SiH₂CH₃* + H*", "r²SCAN+rVV10": 0.42, "HSE06-D3(BJ)": 0.4, "rev-vdW-DF2": 0.47, "RPBE": 0.53}, {"member": "SiH₄(g) → SiH₃* + H*", "r²SCAN+rVV10": 0.52, "HSE06-D3(BJ)": 0.55, "rev-vdW-DF2": 0.53, "RPBE": 0.41}, {"member": "Si₂H₆(g) → Si₂H₅* + H*", "r²SCAN+rVV10": 0.42, "HSE06-D3(BJ)": 0.42, "rev-vdW-DF2": 0.43, "RPBE": 0.48}], "agreement": {"margin": 0.03, "all methods but RPBE": {"on_each_member's_sign": {"agree": 7, "disagree": 0}, "on_each_pair's_order": {"agree": 17, "disagree": 0, "too_close_to_tell": 4}}, "all methods": {"on_each_member's_sign": {"agree": 7, "disagree": 0}, "on_each_pair's_order": {"agree": 14, "disagree": 3, "too_close_to_tell": 4}}, "HSE06-D3(BJ) against r²SCAN+rVV10": {"on_each_member's_sign": {"agree": 7, "disagree": 0}, "on_each_pair's_order": {"agree": 17, "disagree": 0, "too_close_to_tell": 4}, "mean_difference": 0.0286, "mean_absolute_difference_as_percent_of_the_mean_size": 6.2, "mean_absolute_difference_in_changes_between_members_as_percent_of_their_mean_size": 21.9}, "rev-vdW-DF2 against r²SCAN+rVV10": {"on_each_member's_sign": {"agree": 7, "disagree": 0}, "on_each_pair's_order": {"agree": 17, "disagree": 0, "too_close_to_tell": 4}, "mean_difference": -0.01, "mean_absolute_difference_as_percent_of_the_mean_size": 6.4, "mean_absolute_difference_in_changes_between_members_as_percent_of_their_mean_size": 22.2}, "RPBE against r²SCAN+rVV10": {"on_each_member's_sign": {"agree": 7, "disagree": 0}, "on_each_pair's_order": {"agree": 14, "disagree": 2, "too_close_to_tell": 5}, "mean_difference": 0.00429, "mean_absolute_difference_as_percent_of_the_mean_size": 10.7, "mean_absolute_difference_in_changes_between_members_as_percent_of_their_mean_size": 35.1}}}, {"quantity": "the largest rise on the whole way from the reactants to the products, any desorption included, in eV", "methods_and_checks": ["Plane-wave PAW DFT on slabs in the DFT code, with no zero-point terms. A learned potential proposed the structures, r²SCAN+rVV10 converged them, and any other method is a single point on those. This sort of step missed our check against measurements. Against 3 measured activation energies of hydrides' and HCl's sticking on Si(001) and Ge(001), with zero-point terms added and the lowest of our mechanisms for each, r²SCAN+rVV10 was off by 0.33 eV on average (98% of their mean size), and too low in each. On the same structures the error was 0.26 eV (77%) in HSE06-D3(BJ), 0.21 eV (62%) in rev-vdW-DF2, 0.19 eV (57%) in RPBE. An apparent activation energy of sticking is only a rough measure of the saddle's energy from the gas. RPBE has no dispersion term, so can put a state that dispersion binds, as it does a large adsorbed molecule, far too high. The methods' agreement is therefore also counted without it."], "members": [{"member": "AsH₃(g) → AsH₂* + H*", "note": "Its own record lists a doubt. The program warned of one of its states in HSE06-D3(BJ).", "r²SCAN+rVV10": 0.87, "HSE06-D3(BJ)": 0.97, "rev-vdW-DF2": 0.79, "RPBE": 0.83}, {"member": "BH₃(g) → BH₂* + H*", "note": "Its own record says why its value may be off, so it's left out here."}, {"member": "GeH₄(g) → GeH₃* + H*", "r²SCAN+rVV10": 0.51, "HSE06-D3(BJ)": 0.5, "rev-vdW-DF2": 0.53, "RPBE": 0.58}, {"member": "PH₃(g) → PH₂* + H*", "note": "Its own record lists a doubt. The program warned of one of its states in HSE06-D3(BJ).", "r²SCAN+rVV10": 1.02, "HSE06-D3(BJ)": 1.12, "rev-vdW-DF2": 0.93, "RPBE": 0.98}, {"member": "SiH₂Cl₂(g) → SiHCl₂* + H*", "r²SCAN+rVV10": 0.43, "HSE06-D3(BJ)": 0.43, "rev-vdW-DF2": 0.44, "RPBE": 0.5}, {"member": "SiH₃CH₃(g) → SiH₂CH₃* + H*", "r²SCAN+rVV10": 0.42, "HSE06-D3(BJ)": 0.4, "rev-vdW-DF2": 0.47, "RPBE": 0.53}, {"member": "SiH₄(g) → SiH₃* + H*", "r²SCAN+rVV10": 0.52, "HSE06-D3(BJ)": 0.55, "rev-vdW-DF2": 0.53, "RPBE": 0.54}, {"member": "Si₂H₆(g) → Si₂H₅* + H*", "r²SCAN+rVV10": 0.42, "HSE06-D3(BJ)": 0.42, "rev-vdW-DF2": 0.43, "RPBE": 0.59}], "agreement": {"margin": 0.03, "all methods but RPBE": {"on_each_member's_sign": {"agree": 7, "disagree": 0}, "on_each_pair's_order": {"agree": 17, "disagree": 0, "too_close_to_tell": 4}}, "all methods": {"on_each_member's_sign": {"agree": 7, "disagree": 0}, "on_each_pair's_order": {"agree": 14, "disagree": 3, "too_close_to_tell": 4}}, "HSE06-D3(BJ) against r²SCAN+rVV10": {"on_each_member's_sign": {"agree": 7, "disagree": 0}, "on_each_pair's_order": {"agree": 17, "disagree": 0, "too_close_to_tell": 4}, "mean_difference": 0.0286, "mean_absolute_difference_as_percent_of_the_mean_size": 6.2, "mean_absolute_difference_in_changes_between_members_as_percent_of_their_mean_size": 21.9}, "rev-vdW-DF2 against r²SCAN+rVV10": {"on_each_member's_sign": {"agree": 7, "disagree": 0}, "on_each_pair's_order": {"agree": 17, "disagree": 0, "too_close_to_tell": 4}, "mean_difference": -0.01, "mean_absolute_difference_as_percent_of_the_mean_size": 6.4, "mean_absolute_difference_in_changes_between_members_as_percent_of_their_mean_size": 22.2}, "RPBE against r²SCAN+rVV10": {"on_each_member's_sign": {"agree": 7, "disagree": 0}, "on_each_pair's_order": {"agree": 14, "disagree": 1, "too_close_to_tell": 6}, "mean_difference": 0.0514, "mean_absolute_difference_as_percent_of_the_mean_size": 12.4, "mean_absolute_difference_in_changes_between_members_as_percent_of_their_mean_size": 35.1}}}, {"quantity": "the saddle's energy from the gas, in eV", "methods_and_checks": ["Plane-wave PAW DFT on slabs in the DFT code, with no zero-point terms. A learned potential proposed the structures, r²SCAN+rVV10 converged them, and any other method is a single point on those. This sort of step missed our check against measurements. Against 3 measured activation energies of hydrides' and HCl's sticking on Si(001) and Ge(001), with zero-point terms added and the lowest of our mechanisms for each, r²SCAN+rVV10 was off by 0.33 eV on average (98% of their mean size), and too low in each. On the same structures the error was 0.26 eV (77%) in HSE06-D3(BJ), 0.21 eV (62%) in rev-vdW-DF2, 0.19 eV (57%) in RPBE. An apparent activation energy of sticking is only a rough measure of the saddle's energy from the gas. RPBE has no dispersion term, so can put a state that dispersion binds, as it does a large adsorbed molecule, far too high. The methods' agreement is therefore also counted without it."], "members": [{"member": "AsH₃(g) → AsH₂* + H*", "note": "Its own record lists a doubt. The program warned of one of its states in HSE06-D3(BJ).", "r²SCAN+rVV10": 0.01, "HSE06-D3(BJ)": -0.08, "rev-vdW-DF2": 0.12, "RPBE": 0.51}, {"member": "BH₃(g) → BH₂* + H*", "note": "Its own record says why its value may be off, so it's left out here."}, {"member": "GeH₄(g) → GeH₃* + H*", "note": "The program warned of one of its states in HSE06-D3(BJ).", "r²SCAN+rVV10": 0.18, "HSE06-D3(BJ)": 0.08, "rev-vdW-DF2": 0.26, "RPBE": 0.59}, {"member": "PH₃(g) → PH₂* + H*", "note": "Its own record lists a doubt. The program warned of one of its states in HSE06-D3(BJ).", "r²SCAN+rVV10": -0.07, "HSE06-D3(BJ)": -0.1, "rev-vdW-DF2": 0.06, "RPBE": 0.44}, {"member": "SiH₂Cl₂(g) → SiHCl₂* + H*", "note": "The program warned of one of its states in HSE06-D3(BJ).", "r²SCAN+rVV10": -0.07, "HSE06-D3(BJ)": -0.26, "rev-vdW-DF2": 0.0, "RPBE": 0.5}, {"member": "SiH₃CH₃(g) → SiH₂CH₃* + H*", "note": "The program warned of one of its states in HSE06-D3(BJ).", "r²SCAN+rVV10": -0.02, "HSE06-D3(BJ)": -0.15, "rev-vdW-DF2": 0.11, "RPBE": 0.55}, {"member": "SiH₄(g) → SiH₃* + H*", "note": "The program warned of one of its states in HSE06-D3(BJ).", "r²SCAN+rVV10": 0.11, "HSE06-D3(BJ)": 0.0, "rev-vdW-DF2": 0.22, "RPBE": 0.54}, {"member": "Si₂H₆(g) → Si₂H₅* + H*", "note": "The program warned of one of its states in HSE06-D3(BJ).", "r²SCAN+rVV10": -0.1, "HSE06-D3(BJ)": -0.29, "rev-vdW-DF2": 0.0, "RPBE": 0.59}], "agreement": {"margin": 0.03, "all methods but RPBE": {"on_each_member's_sign": {"agree": 1, "disagree": 3, "too_close_to_tell": 3}, "on_each_pair's_order": {"agree": 15, "disagree": 1, "too_close_to_tell": 5}}, "all methods": {"on_each_member's_sign": {"agree": 1, "disagree": 5, "too_close_to_tell": 1}, "on_each_pair's_order": {"agree": 8, "disagree": 7, "too_close_to_tell": 6}}, "HSE06-D3(BJ) against r²SCAN+rVV10": {"on_each_member's_sign": {"agree": 4, "disagree": 0, "too_close_to_tell": 3}, "on_each_pair's_order": {"agree": 15, "disagree": 1, "too_close_to_tell": 5}, "mean_difference": -0.12, "mean_absolute_difference_as_percent_of_the_mean_size": 150.0, "mean_absolute_difference_in_changes_between_members_as_percent_of_their_mean_size": 55.5}, "rev-vdW-DF2 against r²SCAN+rVV10": {"on_each_member's_sign": {"agree": 2, "disagree": 1, "too_close_to_tell": 4}, "on_each_pair's_order": {"agree": 17, "disagree": 0, "too_close_to_tell": 4}, "mean_difference": 0.104, "mean_absolute_difference_as_percent_of_the_mean_size": 130.4, "mean_absolute_difference_in_changes_between_members_as_percent_of_their_mean_size": 22.7}, "RPBE against r²SCAN+rVV10": {"on_each_member's_sign": {"agree": 2, "disagree": 3, "too_close_to_tell": 2}, "on_each_pair's_order": {"agree": 10, "disagree": 3, "too_close_to_tell": 8}, "mean_difference": 0.526, "mean_absolute_difference_as_percent_of_the_mean_size": 657.1, "mean_absolute_difference_in_changes_between_members_as_percent_of_their_mean_size": 93.0}}}, {"quantity": "the adsorption energy, in eV", "methods_and_checks": ["Plane-wave PAW DFT on slabs in the DFT code, with no zero-point terms. A learned potential proposed the structures, r²SCAN+rVV10 converged them, and any other method is a single point on those. This sort of step missed our check against measurements. Against 3 measured activation energies of hydrides' and HCl's sticking on Si(001) and Ge(001), with zero-point terms added and the lowest of our mechanisms for each, r²SCAN+rVV10 was off by 0.33 eV on average (98% of their mean size), and too low in each. On the same structures the error was 0.26 eV (77%) in HSE06-D3(BJ), 0.21 eV (62%) in rev-vdW-DF2, 0.19 eV (57%) in RPBE. An apparent activation energy of sticking is only a rough measure of the saddle's energy from the gas. RPBE has no dispersion term, so can put a state that dispersion binds, as it does a large adsorbed molecule, far too high. The methods' agreement is therefore also counted without it."], "members": [{"member": "AsH₃(g) → AsH₂* + H*", "note": "Its own record lists a doubt. The program warned of one of its states in HSE06-D3(BJ).", "r²SCAN+rVV10": -0.87, "HSE06-D3(BJ)": -1.05, "rev-vdW-DF2": -0.67, "RPBE": -0.32}, {"member": "BH₃(g) → BH₂* + H*", "note": "Its own record lists a doubt. The program warned of one of its states in HSE06-D3(BJ).", "r²SCAN+rVV10": -1.71, "HSE06-D3(BJ)": -1.8, "rev-vdW-DF2": -1.53, "RPBE": -1.25}, {"member": "GeH₄(g) → GeH₃* + H*", "note": "The program warned of one of its states in HSE06-D3(BJ).", "r²SCAN+rVV10": -0.33, "HSE06-D3(BJ)": -0.42, "rev-vdW-DF2": -0.27, "RPBE": 0.01}, {"member": "PH₃(g) → PH₂* + H*", "note": "Its own record lists a doubt. The program warned of one of its states in HSE06-D3(BJ).", "r²SCAN+rVV10": -1.09, "HSE06-D3(BJ)": -1.22, "rev-vdW-DF2": -0.87, "RPBE": -0.53}, {"member": "SiH₂Cl₂(g) → SiHCl₂* + H*", "note": "The program warned of one of its states in HSE06-D3(BJ).", "r²SCAN+rVV10": -0.5, "HSE06-D3(BJ)": -0.69, "rev-vdW-DF2": -0.44, "RPBE": 0.08}, {"member": "SiH₃CH₃(g) → SiH₂CH₃* + H*", "note": "The program warned of one of its states in HSE06-D3(BJ).", "r²SCAN+rVV10": -0.44, "HSE06-D3(BJ)": -0.55, "rev-vdW-DF2": -0.36, "RPBE": 0.02}, {"member": "SiH₄(g) → SiH₃* + H*", "note": "The program warned of one of its states in HSE06-D3(BJ).", "r²SCAN+rVV10": -0.4, "HSE06-D3(BJ)": -0.55, "rev-vdW-DF2": -0.3, "RPBE": 0.12}, {"member": "Si₂H₆(g) → Si₂H₅* + H*", "note": "The program warned of one of its states in HSE06-D3(BJ).", "r²SCAN+rVV10": -0.52, "HSE06-D3(BJ)": -0.71, "rev-vdW-DF2": -0.43, "RPBE": 0.11}], "agreement": {"margin": 0.03, "all methods but RPBE": {"on_each_member's_sign": {"agree": 8, "disagree": 0}, "on_each_pair's_order": {"agree": 25, "disagree": 0, "too_close_to_tell": 3}}, "all methods": {"on_each_member's_sign": {"agree": 3, "disagree": 3, "too_close_to_tell": 2}, "on_each_pair's_order": {"agree": 19, "disagree": 5, "too_close_to_tell": 4}}, "HSE06-D3(BJ) against r²SCAN+rVV10": {"on_each_member's_sign": {"agree": 8, "disagree": 0}, "on_each_pair's_order": {"agree": 26, "disagree": 0, "too_close_to_tell": 2}, "mean_difference": -0.141, "mean_absolute_difference_as_percent_of_the_mean_size": 19.3, "mean_absolute_difference_in_changes_between_members_as_percent_of_their_mean_size": 9.9}, "rev-vdW-DF2 against r²SCAN+rVV10": {"on_each_member's_sign": {"agree": 8, "disagree": 0}, "on_each_pair's_order": {"agree": 26, "disagree": 0, "too_close_to_tell": 2}, "mean_difference": 0.124, "mean_absolute_difference_as_percent_of_the_mean_size": 16.9, "mean_absolute_difference_in_changes_between_members_as_percent_of_their_mean_size": 14.8}, "RPBE against r²SCAN+rVV10": {"on_each_member's_sign": {"agree": 3, "disagree": 3, "too_close_to_tell": 2}, "on_each_pair's_order": {"agree": 20, "disagree": 5, "too_close_to_tell": 3}, "mean_difference": 0.512, "mean_absolute_difference_as_percent_of_the_mean_size": 70.0, "mean_absolute_difference_in_changes_between_members_as_percent_of_their_mean_size": 20.5}}}, {"quantity": "the reaction energy, in eV", "methods_and_checks": ["Plane-wave PAW DFT on slabs in the DFT code, with no zero-point terms. A learned potential proposed the structures, r²SCAN+rVV10 converged them, and any other method is a single point on those. This sort of step missed our check against measurements. Against 3 measured activation energies of hydrides' and HCl's sticking on Si(001) and Ge(001), with zero-point terms added and the lowest of our mechanisms for each, r²SCAN+rVV10 was off by 0.33 eV on average (98% of their mean size), and too low in each. On the same structures the error was 0.26 eV (77%) in HSE06-D3(BJ), 0.21 eV (62%) in rev-vdW-DF2, 0.19 eV (57%) in RPBE. An apparent activation energy of sticking is only a rough measure of the saddle's energy from the gas. RPBE has no dispersion term, so can put a state that dispersion binds, as it does a large adsorbed molecule, far too high. The methods' agreement is therefore also counted without it."], "members": [{"member": "AsH₃(g) → AsH₂* + H*", "note": "Its own record lists a doubt. The program warned of one of its states in HSE06-D3(BJ).", "r²SCAN+rVV10": -1.49, "HSE06-D3(BJ)": -1.66, "rev-vdW-DF2": -1.29, "RPBE": -0.96}, {"member": "BH₃(g) → BH₂* + H*", "note": "Its own record lists a doubt. The program warned of one of its states in HSE06-D3(BJ).", "r²SCAN+rVV10": -1.9, "HSE06-D3(BJ)": -2.02, "rev-vdW-DF2": -1.71, "RPBE": -1.35}, {"member": "GeH₄(g) → GeH₃* + H*", "note": "The program warned of one of its states in HSE06-D3(BJ).", "r²SCAN+rVV10": -1.34, "HSE06-D3(BJ)": -1.5, "rev-vdW-DF2": -1.13, "RPBE": -0.77}, {"member": "PH₃(g) → PH₂* + H*", "note": "Its own record lists a doubt. The program warned of one of its states in HSE06-D3(BJ).", "r²SCAN+rVV10": -1.31, "HSE06-D3(BJ)": -1.44, "rev-vdW-DF2": -1.1, "RPBE": -0.79}, {"member": "SiH₂Cl₂(g) → SiHCl₂* + H*", "note": "The program warned of one of its states in HSE06-D3(BJ).", "r²SCAN+rVV10": -1.52, "HSE06-D3(BJ)": -1.75, "rev-vdW-DF2": -1.3, "RPBE": -0.65}, {"member": "SiH₃CH₃(g) → SiH₂CH₃* + H*", "note": "The program warned of one of its states in HSE06-D3(BJ).", "r²SCAN+rVV10": -1.46, "HSE06-D3(BJ)": -1.63, "rev-vdW-DF2": -1.22, "RPBE": -0.77}, {"member": "SiH₄(g) → SiH₃* + H*", "note": "The program warned of one of its states in HSE06-D3(BJ).", "r²SCAN+rVV10": -1.32, "HSE06-D3(BJ)": -1.48, "rev-vdW-DF2": -1.1, "RPBE": -0.75}, {"member": "Si₂H₆(g) → Si₂H₅* + H*", "note": "The program warned of one of its states in HSE06-D3(BJ).", "r²SCAN+rVV10": -1.5, "HSE06-D3(BJ)": -1.78, "rev-vdW-DF2": -1.28, "RPBE": -0.61}], "agreement": {"margin": 0.03, "all methods but RPBE": {"on_each_member's_sign": {"agree": 8, "disagree": 0}, "on_each_pair's_order": {"agree": 21, "disagree": 0, "too_close_to_tell": 7}}, "all methods": {"on_each_member's_sign": {"agree": 8, "disagree": 0}, "on_each_pair's_order": {"agree": 10, "disagree": 11, "too_close_to_tell": 7}}, "HSE06-D3(BJ) against r²SCAN+rVV10": {"on_each_member's_sign": {"agree": 8, "disagree": 0}, "on_each_pair's_order": {"agree": 21, "disagree": 0, "too_close_to_tell": 7}, "mean_difference": -0.177, "mean_absolute_difference_as_percent_of_the_mean_size": 12.0, "mean_absolute_difference_in_changes_between_members_as_percent_of_their_mean_size": 29.4}, "rev-vdW-DF2 against r²SCAN+rVV10": {"on_each_member's_sign": {"agree": 8, "disagree": 0}, "on_each_pair's_order": {"agree": 21, "disagree": 0, "too_close_to_tell": 7}, "mean_difference": 0.214, "mean_absolute_difference_as_percent_of_the_mean_size": 14.4, "mean_absolute_difference_in_changes_between_members_as_percent_of_their_mean_size": 8.7}, "RPBE against r²SCAN+rVV10": {"on_each_member's_sign": {"agree": 8, "disagree": 0}, "on_each_pair's_order": {"agree": 10, "disagree": 8, "too_close_to_tell": 10}, "mean_difference": 0.649, "mean_absolute_difference_as_percent_of_the_mean_size": 43.8, "mean_absolute_difference_in_changes_between_members_as_percent_of_their_mean_size": 83.5}}}]}